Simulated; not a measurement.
{"material": "amorphous Y₀.₆Nb₀.₄O₁.₁₆N₀.₅ on GaN", "family": "amorphous insulators on GaN and silicon carbide", "design": {"channel": "GaN", "host": "Y", "guest": "Nb", "share": 0.4, "nitrogen": 0.3}, "what": "one periodic stack of amorphous Y₀.₆Nb₀.₄O₁.₁₆N₀.₅ and GaN(0001), with two interfaces", "formula": "Ga120Nb16Y24H18N142O52", "method": "Quenched from the melt with the learned potential PET-MAD, and partly relaxed in r²SCAN with the channel's inner planes held. The barriers use this stack's line-up, HSE06 edges for the channel, and dielectric-dependent PBE0 edges for the vibrating glass. The channel is two mirrored halves, whose backs are capped with hydrogen and face each other across a gap.", "check_against_measurements": {"summary": "Barriers for holes were compared with 18 photoemission values from three groups, mostly of simple oxides on GaN. A change of insulator within one group's values was 0.63 eV off, against 1.03 eV for predicting no change, but among the metal oxides alone it was hardly better than predicting no change. Barriers for electrons failed the same check (1.6 eV off, no better than no change), and oxynitrides, the interface's own dipole and the other properties are unchecked.", "properties": {"barrier for holes": {"bar": "missed, with an error in a change of 0.63 eV, where 0.5 was allowed and predicting no change gives 1.03", "least_change_taken_as_resolved": "0.65 eV"}}, "failed": {"barrier for electrons": "an error in a change of 1.63 eV, against a bar of 0.50 and 1.60 for predicting no change"}}, "known_limit": "Against 12 measured cases on GaN and SiC, ten of this method's conduction edges were within about 0.8 eV, as often high as low. MgO's was about 3 eV too low, and that of an oxide of Al and Ti 1.5 eV too high. So a change in the barrier for electrons between insulators was no better than predicting none.", "caveats": ["By our own rule, a cell is partly crystallised if its cations' strongest Bragg peak is over half a perfect crystal's. Glassy ones have 0.15 to 0.4 of it, and some lie between.", "The hybrid's gaps of these glasses can miss those of real films by about 2 eV either way. Silica's is 9.9 eV against a measured 8.9 (Afanas'ev and Stesmans, 2000), and MgO's barriers on GaN are 2.3 eV for holes and 0.1 for electrons, against a measured 1.2 and 2.8 (Supardan and colleagues, 2019)."], "quench_ps": 13.8, "partly_crystallised": false, "strongest_bragg_peak_of_the_cations": 0.37, "barriers_ev": {"electrons": 0.959, "holes": -0.051}, "r2scan_gap_at_one_k_point_ev": 1.935, "largest_force_left_ev_angstrom": 0.068, "structure_from_learned_potential": {"lattice_angstrom": [[9.567, 5.524, 0.0], [-9.567, 5.524, 0.0], [0.0, 0.0, 47.366]], "sites_fractional": [["Ga", 0.0052, 0.5082, 0.5929], ["Ga", 0.1691, 0.8353, 0.5908], ["Ga", 0.0094, 0.0054, 0.594], ["Ga", 0.1691, 0.3323, 0.5954], ["Ga", 0.3343, 0.6674, 0.5936], ["Ga", 0.3365, 0.1708, 0.5934], ["Ga", 0.5088, 0.5037, 0.5898], ["Ga", 0.6653, 0.839, 0.5946], ["Ga", 0.4968, 0.001, 0.5917], ["Ga", 0.6713, 0.3402, 0.5938], ["Ga", 0.8373, 0.6729, 0.5899], ["Ga", 0.8344, 0.1683, 0.5849], ["N", 0.1706, 0.6681, 0.5778], ["N", 0.3337, 0.0034, 0.5782], ["N", 0.1704, 0.1711, 0.5792], ["N", 0.335, 0.4995, 0.58], ["N", 0.4999, 0.8352, 0.5793], ["N", 0.5052, 0.3354, 0.5779], ["N", 0.6718, 0.678, 0.5785], ["N", 0.8372, 0.0013, 0.5802], ["N", 0.6676, 0.1696, 0.5787], ["N", 0.8373, 0.5043, 0.5788], ["N", 0.0028, 0.8389, 0.5778], ["N", 0.0038, 0.3367, 0.5801], ["Ga", 0.1676, 0.6671, 0.5373], ["Ga", 0.333, 0.0007, 0.5374], ["Ga", 0.1676, 0.1675, 0.5381], ["Ga", 0.333, 0.4998, 0.5382], ["Ga", 0.4996, 0.8329, 0.5379], ["Ga", 0.5003, 0.3328, 0.5373], ["Ga", 0.6673, 0.6686, 0.5372], ["Ga", 0.8339, 0.9975, 0.5374], ["Ga", 0.6647, 0.1672, 0.5368], ["Ga", 0.8337, 0.5, 0.5376], ["Ga", 0.0008, 0.8344, 0.5371], ["Ga", 0.0032, 0.3361, 0.5373], ["N", 0.0, 0.5, 0.524], ["N", 0.1667, 0.8333, 0.524], ["N", 0.0, 0.0, 0.524], ["N", 0.1667, 0.3333, 0.524], ["N", 0.3333, 0.6667, 0.524], ["N", 0.3333, 0.1667, 0.524], ["N", 0.5, 0.5, 0.524], ["N", 0.6667, 0.8333, 0.524], ["N", 0.5, 0.0, 0.524], ["N", 0.6667, 0.3333, 0.524], ["N", 0.8333, 0.6667, 0.524], ["N", 0.8333, 0.1667, 0.524], ["Ga", 0.0, 0.5, 0.4827], ["Ga", 0.1667, 0.8333, 0.4827], ["Ga", 0.0, 0.0, 0.4827], ["Ga", 0.1667, 0.3333, 0.4827], ["Ga", 0.3333, 0.6667, 0.4827], ["Ga", 0.3333, 0.1667, 0.4827], ["Ga", 0.5, 0.5, 0.4827], ["Ga", 0.6667, 0.8333, 0.4827], ["Ga", 0.5, 0.0, 0.4827], ["Ga", 0.6667, 0.3333, 0.4827], ["Ga", 0.8333, 0.6667, 0.4827], ["Ga", 0.8333, 0.1667, 0.4827], ["N", 0.1667, 0.6667, 0.4692], ["N", 0.3333, 1.0, 0.4692], ["N", 0.1667, 0.1667, 0.4692], ["N", 0.3333, 0.5, 0.4692], ["N", 0.5, 0.8333, 0.4692], ["N", 0.5, 0.3333, 0.4692], ["N", 0.6667, 0.6667, 0.4692], ["N", 0.8333, 1.0, 0.4692], ["N", 0.6667, 0.1667, 0.4692], ["N", 0.8333, 0.5, 0.4692], ["N", 0.0, 0.8333, 0.4692], ["N", 1.0, 0.3333, 0.4692], ["Ga", 0.1667, 0.6667, 0.4279], ["Ga", 0.3333, 1.0, 0.4279], ["Ga", 0.1667, 0.1667, 0.4279], ["Ga", 0.3333, 0.5, 0.4279], ["Ga", 0.5, 0.8333, 0.4279], ["Ga", 0.5, 0.3333, 0.4279], ["Ga", 0.6667, 0.6667, 0.4279], ["Ga", 0.8333, 1.0, 0.4279], ["Ga", 0.6667, 0.1667, 0.4279], ["Ga", 0.8333, 0.5, 0.4279], ["Ga", 0.0, 0.8333, 0.4279], ["Ga", 1.0, 0.3333, 0.4279], ["N", 0.0, 0.5, 0.4144], ["N", 0.1667, 0.8333, 0.4144], ["N", 0.0, 0.0, 0.4144], ["N", 0.1667, 0.3333, 0.4144], ["N", 0.3333, 0.6667, 0.4144], ["N", 0.3333, 0.1667, 0.4144], ["N", 0.5, 0.5, 0.4144], ["N", 0.6667, 0.8333, 0.4144], ["N", 0.5, 0.0, 0.4144], ["N", 0.6667, 0.3333, 0.4144], ["N", 0.8333, 0.6667, 0.4144], ["N", 0.8333, 0.1667, 0.4144], ["Ga", 0.0, 0.5, 0.373], ["Ga", 0.1667, 0.8333, 0.373], ["Ga", 0.0, 0.0, 0.373], ["Ga", 0.1667, 0.3333, 0.373], ["Ga", 0.3333, 0.6667, 0.373], ["Ga", 0.3333, 0.1667, 0.373], ["Ga", 0.5, 0.5, 0.373], ["Ga", 0.6667, 0.8333, 0.373], ["Ga", 0.5, 0.0, 0.373], ["Ga", 0.6667, 0.3333, 0.373], ["Ga", 0.8333, 0.6667, 0.373], ["Ga", 0.8333, 0.1667, 0.373], ["N", 0.1667, 0.6667, 0.3595], ["N", 0.3333, 1.0, 0.3595], ["N", 0.1667, 0.1667, 0.3595], ["N", 0.3333, 0.5, 0.3595], ["N", 0.5, 0.8333, 0.3595], ["N", 0.5, 0.3333, 0.3595], ["N", 0.6667, 0.6667, 0.3595], ["N", 0.8333, 1.0, 0.3595], ["N", 0.6667, 0.1667, 0.3595], ["N", 0.8333, 0.5, 0.3595], ["N", 0.0, 0.8333, 0.3595], ["N", 1.0, 0.3333, 0.3595], ["H", 0.3333, 1.0, 0.338], ["H", 0.1667, 0.1667, 0.338], ["H", 0.3333, 0.5, 0.338], ["H", 0.5, 0.8333, 0.338], ["H", 0.6667, 0.6667, 0.338], ["H", 0.6667, 0.1667, 0.338], ["H", 0.8333, 0.5, 0.338], ["H", 0.0, 0.8333, 0.338], ["H", 1.0, 0.3333, 0.338], ["Ga", 0.9952, 0.494, 0.998], ["Ga", 0.1636, 0.8351, 0.9998], ["Ga", 0.9951, 0.0007, 0.998], ["Ga", 0.1657, 0.3342, 0.999], ["Ga", 0.3384, 0.6739, 0.9976], ["Ga", 0.3342, 0.1706, 0.9994], ["Ga", 0.5034, 0.5016, 0.9999], ["Ga", 0.6644, 0.8298, 0.0053], ["Ga", 0.493, 0.0003, 0.0069], ["Ga", 0.6645, 0.3322, 0.0006], ["Ga", 0.8373, 0.6718, 0.9985], ["Ga", 0.8226, 0.157, 0.9985], ["N", 0.1647, 0.6652, 0.0111], ["N", 0.3237, 0.0024, 0.0157], ["N", 0.1648, 0.1673, 0.0122], ["N", 0.3351, 0.5038, 0.0119], ["N", 0.4965, 0.8321, 0.0159], ["N", 0.4996, 0.3342, 0.0137], ["N", 0.6695, 0.663, 0.0149], ["N", 0.8322, 0.9997, 0.0143], ["N", 0.6647, 0.1676, 0.0148], ["N", 0.8335, 0.5021, 0.0122], ["N", 0.9991, 0.8368, 0.0133], ["N", 0.9947, 0.3273, 0.0125], ["Ga", 0.1666, 0.6664, 0.0537], ["Ga", 0.3303, 0.0004, 0.056], ["Ga", 0.1663, 0.1664, 0.054], ["Ga", 0.3338, 0.5008, 0.0539], ["Ga", 0.4986, 0.8316, 0.0563], ["Ga", 0.4998, 0.3332, 0.0548], ["Ga", 0.6675, 0.6649, 0.0555], ["Ga", 0.8347, 0.0013, 0.0551], ["Ga", 0.6683, 0.168, 0.0556], ["Ga", 0.834, 0.5011, 0.0541], ["Ga", 0.9997, 0.8341, 0.0544], ["Ga", 0.9994, 0.3324, 0.054], ["N", 0.0, 0.5, 0.0683], ["N", 0.1667, 0.8333, 0.0683], ["N", 0.0, 0.0, 0.0683], ["N", 0.1667, 0.3333, 0.0683], ["N", 0.3333, 0.6667, 0.0683], ["N", 0.3333, 0.1667, 0.0683], ["N", 0.5, 0.5, 0.0683], ["N", 0.6667, 0.8333, 0.0683], ["N", 0.5, 0.0, 0.0683], ["N", 0.6667, 0.3333, 0.0683], ["N", 0.8333, 0.6667, 0.0683], ["N", 0.8333, 0.1667, 0.0683], ["Ga", 0.0, 0.5, 0.1097], ["Ga", 0.1667, 0.8333, 0.1097], ["Ga", 0.0, 0.0, 0.1097], ["Ga", 0.1667, 0.3333, 0.1097], ["Ga", 0.3333, 0.6667, 0.1097], ["Ga", 0.3333, 0.1667, 0.1097], ["Ga", 0.5, 0.5, 0.1097], ["Ga", 0.6667, 0.8333, 0.1097], ["Ga", 0.5, 0.0, 0.1097], ["Ga", 0.6667, 0.3333, 0.1097], ["Ga", 0.8333, 0.6667, 0.1097], ["Ga", 0.8333, 0.1667, 0.1097], ["N", 0.1667, 0.6667, 0.1232], ["N", 0.3333, 1.0, 0.1232], ["N", 0.1667, 0.1667, 0.1232], ["N", 0.3333, 0.5, 0.1232], ["N", 0.5, 0.8333, 0.1232], ["N", 0.5, 0.3333, 0.1232], ["N", 0.6667, 0.6667, 0.1232], ["N", 0.8333, 1.0, 0.1232], ["N", 0.6667, 0.1667, 0.1232], ["N", 0.8333, 0.5, 0.1232], ["N", 0.0, 0.8333, 0.1232], ["N", 1.0, 0.3333, 0.1232], ["Ga", 0.1667, 0.6667, 0.1645], ["Ga", 0.3333, 1.0, 0.1645], ["Ga", 0.1667, 0.1667, 0.1645], ["Ga", 0.3333, 0.5, 0.1645], ["Ga", 0.5, 0.8333, 0.1645], ["Ga", 0.5, 0.3333, 0.1645], ["Ga", 0.6667, 0.6667, 0.1645], ["Ga", 0.8333, 1.0, 0.1645], ["Ga", 0.6667, 0.1667, 0.1645], ["Ga", 0.8333, 0.5, 0.1645], ["Ga", 0.0, 0.8333, 0.1645], ["Ga", 1.0, 0.3333, 0.1645], ["N", 0.0, 0.5, 0.178], ["N", 0.1667, 0.8333, 0.178], ["N", 0.0, 0.0, 0.178], ["N", 0.1667, 0.3333, 0.178], ["N", 0.3333, 0.6667, 0.178], ["N", 0.3333, 0.1667, 0.178], ["N", 0.5, 0.5, 0.178], ["N", 0.6667, 0.8333, 0.178], ["N", 0.5, 0.0, 0.178], ["N", 0.6667, 0.3333, 0.178], ["N", 0.8333, 0.6667, 0.178], ["N", 0.8333, 0.1667, 0.178], ["Ga", 0.0, 0.5, 0.2193], ["Ga", 0.1667, 0.8333, 0.2193], ["Ga", 0.0, 0.0, 0.2193], ["Ga", 0.1667, 0.3333, 0.2193], ["Ga", 0.3333, 0.6667, 0.2193], ["Ga", 0.3333, 0.1667, 0.2193], ["Ga", 0.5, 0.5, 0.2193], ["Ga", 0.6667, 0.8333, 0.2193], ["Ga", 0.5, 0.0, 0.2193], ["Ga", 0.6667, 0.3333, 0.2193], ["Ga", 0.8333, 0.6667, 0.2193], ["Ga", 0.8333, 0.1667, 0.2193], ["N", 0.1667, 0.6667, 0.2328], ["N", 0.3333, 1.0, 0.2328], ["N", 0.1667, 0.1667, 0.2328], ["N", 0.3333, 0.5, 0.2328], ["N", 0.5, 0.8333, 0.2328], ["N", 0.5, 0.3333, 0.2328], ["N", 0.6667, 0.6667, 0.2328], ["N", 0.8333, 1.0, 0.2328], ["N", 0.6667, 0.1667, 0.2328], ["N", 0.8333, 0.5, 0.2328], ["N", 0.0, 0.8333, 0.2328], ["N", 1.0, 0.3333, 0.2328], ["H", 0.3333, 1.0, 0.2544], ["H", 0.1667, 0.1667, 0.2544], ["H", 0.3333, 0.5, 0.2544], ["H", 0.5, 0.8333, 0.2544], ["H", 0.6667, 0.6667, 0.2544], ["H", 0.6667, 0.1667, 0.2544], ["H", 0.8333, 0.5, 0.2544], ["H", 0.0, 0.8333, 0.2544], ["H", 1.0, 0.3333, 0.2544], ["N", 0.9743, 0.4508, 0.9578], ["Y", 0.1166, 0.0581, 0.7515], ["Y", 0.9802, 0.6294, 0.7154], ["O", 0.182, 0.3471, 0.9598], ["Y", 0.3242, 0.4772, 0.7457], ["O", 0.0235, 0.5143, 0.6316], ["Nb", 0.6846, 0.6842, 0.9424], ["N", 0.0324, 0.0051, 0.6339], ["O", 0.6517, 0.8769, 0.6332], ["O", 0.3301, 0.6733, 0.7636], ["N", 0.3608, 0.1841, 0.9584], ["O", 0.2933, 0.3755, 0.6921], ["O", 0.4904, 0.5993, 0.8469], ["Nb", 0.5205, 0.1922, 0.6503], ["Y", 0.1985, 0.2057, 0.9297], ["O", 0.4433, 0.5037, 0.7842], ["N", 0.3724, 0.1829, 0.6322], ["N", 0.1106, 0.1698, 0.8493], ["Nb", 0.0117, 0.8735, 0.9321], ["N", 0.4668, 0.3429, 0.7369], ["O", 0.6558, 0.3862, 0.7853], ["Y", 0.5594, 0.8624, 0.7482], ["N", 0.1029, 0.8927, 0.8424], ["Nb", 0.0021, 0.9758, 0.8649], ["N", 0.9329, 0.7785, 0.8969], ["N", 0.6897, 0.3509, 0.6338], ["O", 0.1411, 0.2606, 0.7418], ["O", 0.8411, 0.6848, 0.6303], ["O", 0.1249, 0.8254, 0.7387], ["Y", 0.5375, 0.8908, 0.942], ["O", 0.6749, 0.663, 0.6773], ["O", 0.3714, 0.3201, 0.9029], ["Nb", 0.8584, 0.039, 0.9292], ["O", 0.955, 0.2394, 0.6897], ["O", 0.7213, 0.1823, 0.7606], ["O", 0.7369, 0.6793, 0.7939], ["O", 0.6413, 0.8891, 0.6964], ["Y", 0.2492, 0.8285, 0.773], ["O", 0.0977, 0.8003, 0.6814], ["Nb", 0.3406, 0.0175, 0.9432], ["O", 0.0078, 0.634, 0.8006], ["N", 0.1425, 0.8084, 0.63], ["Nb", 0.1923, 0.687, 0.6531], ["O", 0.2117, 0.0984, 0.7054], ["O", 0.0426, 0.0902, 0.7952], ["O", 0.1734, 0.3247, 0.6348], ["O", 0.0086, 0.3151, 0.7814], ["O", 0.2043, 0.4328, 0.8257], ["O", 0.4643, 0.1466, 0.692], ["Y", 0.5205, 0.1819, 0.7605], ["O", 0.9312, 0.4479, 0.741], ["Y", 0.8894, 0.3669, 0.664], ["Y", 0.4003, 0.6553, 0.8084], ["Y", 0.3669, 0.4913, 0.6523], ["N", 0.295, 0.0571, 0.778], ["Y", 0.6728, 0.7305, 0.8737], ["O", 0.4344, 0.9596, 0.9703], ["O", 0.1701, 0.4297, 0.895], ["N", 0.7853, 0.3974, 0.9052], ["O", 0.7428, 0.5772, 0.8542], ["O", 0.669, 0.3166, 0.9612], ["O", 0.2756, 0.7654, 0.8216], ["O", 0.5016, 0.0199, 0.6306], ["Nb", 0.6932, 0.5358, 0.6566], ["O", 0.1546, 0.8549, 0.9597], ["O", 0.3804, 0.847, 0.6753], ["N", 0.7739, 0.1181, 0.9589], ["Y", 0.9208, 0.227, 0.737], ["Nb", 0.0051, 0.8396, 0.6496], ["O", 0.5638, 0.6744, 0.7329], ["Y", 0.2459, 0.1046, 0.8198], ["Nb", 0.8167, 0.3069, 0.9404], ["Y", 0.8645, 0.4003, 0.7841], ["O", 0.2021, 0.9951, 0.9158], ["O", 0.4117, 0.2981, 0.8367], ["Nb", 0.778, 0.8266, 0.7117], ["O", 0.6268, 0.7924, 0.9678], ["N", 0.8303, 0.9096, 0.8477], ["Nb", 0.5809, 0.9387, 0.6623], ["O", 0.6867, 0.1295, 0.6676], ["N", 0.9823, 0.0084, 0.9574], ["Y", 0.5862, 0.4824, 0.8192], ["N", 0.3234, 0.6548, 0.6338], ["O", 0.5257, 0.3811, 0.673], ["N", 0.006, 0.585, 0.866], ["N", 0.8335, 0.9521, 0.7429], ["Y", 0.2909, 0.939, 0.7052], ["O", 0.3472, 0.6878, 0.9572], ["O", 0.9292, 0.9199, 0.6858], ["Y", 0.18, 0.5108, 0.9369], ["Y", 0.0813, 0.1634, 0.6722], ["Y", 0.555, 0.3642, 0.9267], ["Nb", 0.8427, 0.5785, 0.8863], ["Y", 0.9645, 0.3641, 0.8756], ["O", 0.8246, 0.5155, 0.6799], ["Y", 0.3101, 0.3849, 0.8641], ["O", 0.105, 0.5615, 0.684], ["O", 0.8204, 0.6886, 0.7268], ["O", 0.4802, 0.0384, 0.9184], ["Y", 0.8024, 0.8907, 0.7987], ["O", 0.9037, 0.2685, 0.8337], ["O", 0.5459, 0.5248, 0.6279], ["Nb", 0.3902, 0.2757, 0.7025], ["O", 0.5902, 0.8488, 0.7932], ["O", 0.886, 0.2158, 0.9108], ["N", 0.8556, 0.7124, 0.9577], ["N", 0.6603, 0.5806, 0.9084], ["Nb", 0.051, 0.2584, 0.8162], ["N", 0.7032, 0.8612, 0.9163], ["O", 0.5451, 0.5091, 0.9608], ["Nb", 0.0946, 0.718, 0.8348], ["N", 0.0016, 0.0418, 0.905], ["O", 0.4265, 0.954, 0.742], ["Y", 0.6479, 0.5589, 0.7557]]}, "structure_after_r2scan": {"lattice_angstrom": [[9.567, 5.524, 0.0], [-9.567, 5.524, 0.0], [0.0, 0.0, 47.366]], "sites_fractional": [["Ga", 0.0035, 0.5053, 0.5927], ["Ga", 0.1677, 0.8326, 0.5916], ["Ga", 0.0076, 0.0017, 0.594], ["Ga", 0.1683, 0.329, 0.5955], ["Ga", 0.3329, 0.665, 0.5939], ["Ga", 0.3357, 0.1676, 0.5936], ["Ga", 0.5071, 0.501, 0.5905], ["Ga", 0.6639, 0.8366, 0.5948], ["Ga", 0.4956, 0.9977, 0.5919], ["Ga", 0.6693, 0.3367, 0.5938], ["Ga", 0.8355, 0.6695, 0.5901], ["Ga", 0.8328, 0.1661, 0.5853], ["N", 0.1693, 0.666, 0.5779], ["N", 0.3325, 0.0002, 0.5783], ["N", 0.1692, 0.168, 0.5792], ["N", 0.3338, 0.497, 0.5801], ["N", 0.4991, 0.8326, 0.5792], ["N", 0.5037, 0.3334, 0.5781], ["N", 0.6702, 0.6751, 0.5788], ["N", 0.8358, 0.999, 0.5801], ["N", 0.6659, 0.1666, 0.5786], ["N", 0.8357, 0.5016, 0.5787], ["N", 0.0013, 0.8353, 0.5779], ["N", 0.003, 0.3342, 0.5801], ["Ga", 0.1677, 0.6672, 0.5375], ["Ga", 0.3327, 0.0002, 0.5376], ["Ga", 0.1676, 0.1672, 0.5383], ["Ga", 0.3329, 0.4995, 0.5385], ["Ga", 0.4994, 0.8327, 0.5381], ["Ga", 0.5001, 0.3327, 0.5376], ["Ga", 0.6671, 0.6683, 0.5376], ["Ga", 0.8337, 0.9972, 0.5376], ["Ga", 0.6645, 0.1669, 0.537], ["Ga", 0.8335, 0.4999, 0.5377], ["Ga", 0.0008, 0.834, 0.5373], ["Ga", 0.0031, 0.3357, 0.5375], ["N", 0.0, 0.5, 0.524], ["N", 0.1667, 0.8333, 0.524], ["N", 0.0, 0.0, 0.524], ["N", 0.1667, 0.3333, 0.524], ["N", 0.3333, 0.6667, 0.524], ["N", 0.3333, 0.1667, 0.524], ["N", 0.5, 0.5, 0.524], ["N", 0.6667, 0.8333, 0.524], ["N", 0.5, 0.0, 0.524], ["N", 0.6667, 0.3333, 0.524], ["N", 0.8333, 0.6667, 0.524], ["N", 0.8333, 0.1667, 0.524], ["Ga", 0.0, 0.5, 0.4827], ["Ga", 0.1667, 0.8333, 0.4827], ["Ga", 0.0, 0.0, 0.4827], ["Ga", 0.1667, 0.3333, 0.4827], ["Ga", 0.3333, 0.6667, 0.4827], ["Ga", 0.3333, 0.1667, 0.4827], ["Ga", 0.5, 0.5, 0.4827], ["Ga", 0.6667, 0.8333, 0.4827], ["Ga", 0.5, 0.0, 0.4827], ["Ga", 0.6667, 0.3333, 0.4827], ["Ga", 0.8333, 0.6667, 0.4827], ["Ga", 0.8333, 0.1667, 0.4827], ["N", 0.1667, 0.6667, 0.4692], ["N", 0.3333, 1.0, 0.4692], ["N", 0.1667, 0.1667, 0.4692], ["N", 0.3333, 0.5, 0.4692], ["N", 0.5, 0.8333, 0.4692], ["N", 0.5, 0.3333, 0.4692], ["N", 0.6667, 0.6667, 0.4692], ["N", 0.8333, 1.0, 0.4692], ["N", 0.6667, 0.1667, 0.4692], ["N", 0.8333, 0.5, 0.4692], ["N", 0.0, 0.8333, 0.4692], ["N", 1.0, 0.3333, 0.4692], ["Ga", 0.1667, 0.6667, 0.4279], ["Ga", 0.3333, 1.0, 0.4279], ["Ga", 0.1667, 0.1667, 0.4279], ["Ga", 0.3333, 0.5, 0.4279], ["Ga", 0.5, 0.8333, 0.4279], ["Ga", 0.5, 0.3333, 0.4279], ["Ga", 0.6667, 0.6667, 0.4279], ["Ga", 0.8333, 1.0, 0.4279], ["Ga", 0.6667, 0.1667, 0.4279], ["Ga", 0.8333, 0.5, 0.4279], ["Ga", 0.0, 0.8333, 0.4279], ["Ga", 1.0, 0.3333, 0.4279], ["N", 0.0, 0.5, 0.4144], ["N", 0.1667, 0.8333, 0.4144], ["N", 0.0, 0.0, 0.4144], ["N", 0.1667, 0.3333, 0.4144], ["N", 0.3333, 0.6667, 0.4144], ["N", 0.3333, 0.1667, 0.4144], ["N", 0.5, 0.5, 0.4144], ["N", 0.6667, 0.8333, 0.4144], ["N", 0.5, 0.0, 0.4144], ["N", 0.6667, 0.3333, 0.4144], ["N", 0.8333, 0.6667, 0.4144], ["N", 0.8333, 0.1667, 0.4144], ["Ga", 0.0, 0.5, 0.373], ["Ga", 0.1667, 0.8333, 0.373], ["Ga", 0.0, 0.0, 0.373], ["Ga", 0.1667, 0.3333, 0.373], ["Ga", 0.3333, 0.6667, 0.373], ["Ga", 0.3333, 0.1667, 0.373], ["Ga", 0.5, 0.5, 0.373], ["Ga", 0.6667, 0.8333, 0.373], ["Ga", 0.5, 0.0, 0.373], ["Ga", 0.6667, 0.3333, 0.373], ["Ga", 0.8333, 0.6667, 0.373], ["Ga", 0.8333, 0.1667, 0.373], ["N", 0.1667, 0.6667, 0.3595], ["N", 0.3333, 1.0, 0.3595], ["N", 0.1667, 0.1667, 0.3595], ["N", 0.3333, 0.5, 0.3595], ["N", 0.5, 0.8333, 0.3595], ["N", 0.5, 0.3333, 0.3595], ["N", 0.6667, 0.6667, 0.3595], ["N", 0.8333, 1.0, 0.3595], ["N", 0.6667, 0.1667, 0.3595], ["N", 0.8333, 0.5, 0.3595], ["N", 0.0, 0.8333, 0.3595], ["N", 1.0, 0.3333, 0.3595], ["H", 0.3333, 1.0, 0.338], ["H", 0.1667, 0.1667, 0.338], ["H", 0.3333, 0.5, 0.338], ["H", 0.5, 0.8333, 0.338], ["H", 0.6667, 0.6667, 0.338], ["H", 0.6667, 0.1667, 0.338], ["H", 0.8333, 0.5, 0.338], ["H", 0.0, 0.8333, 0.338], ["H", 1.0, 0.3333, 0.338], ["Ga", 0.9946, 0.492, 0.9979], ["Ga", 0.1636, 0.8341, 0.0001], ["Ga", 0.9951, 0.9999, 0.9978], ["Ga", 0.1658, 0.3326, 0.9991], ["Ga", 0.3373, 0.6719, 0.998], ["Ga", 0.3345, 0.17, 0.9989], ["Ga", 0.5037, 0.5014, 0.9998], ["Ga", 0.664, 0.8288, 0.0045], ["Ga", 0.4935, 0.9993, 0.0062], ["Ga", 0.6646, 0.3315, 0.0007], ["Ga", 0.8373, 0.6712, 0.9982], ["Ga", 0.8233, 0.1559, 0.9985], ["N", 0.1641, 0.6638, 0.0112], ["N", 0.3247, 0.0017, 0.0154], ["N", 0.1653, 0.1663, 0.0122], ["N", 0.3351, 0.5026, 0.012], ["N", 0.4965, 0.8312, 0.0156], ["N", 0.4999, 0.3339, 0.0135], ["N", 0.6695, 0.6628, 0.0147], ["N", 0.8319, 0.9981, 0.0142], ["N", 0.6647, 0.1666, 0.0147], ["N", 0.8336, 0.5012, 0.0121], ["N", 0.9993, 0.8362, 0.0133], ["N", 0.9953, 0.3264, 0.0126], ["Ga", 0.1663, 0.6661, 0.0537], ["Ga", 0.3306, 0.0005, 0.0557], ["Ga", 0.1663, 0.1662, 0.0539], ["Ga", 0.3337, 0.5006, 0.0539], ["Ga", 0.4988, 0.8317, 0.0561], ["Ga", 0.4997, 0.3332, 0.0547], ["Ga", 0.6675, 0.6651, 0.0552], ["Ga", 0.8345, 0.001, 0.055], ["Ga", 0.6681, 0.1678, 0.0555], ["Ga", 0.834, 0.5011, 0.054], ["Ga", 0.9995, 0.8341, 0.0543], ["Ga", 0.9994, 0.3322, 0.054], ["N", 0.0, 0.5, 0.0683], ["N", 0.1667, 0.8333, 0.0683], ["N", 0.0, 0.0, 0.0683], ["N", 0.1667, 0.3333, 0.0683], ["N", 0.3333, 0.6667, 0.0683], ["N", 0.3333, 0.1667, 0.0683], ["N", 0.5, 0.5, 0.0683], ["N", 0.6667, 0.8333, 0.0683], ["N", 0.5, 0.0, 0.0683], ["N", 0.6667, 0.3333, 0.0683], ["N", 0.8333, 0.6667, 0.0683], ["N", 0.8333, 0.1667, 0.0683], ["Ga", 0.0, 0.5, 0.1097], ["Ga", 0.1667, 0.8333, 0.1097], ["Ga", 0.0, 0.0, 0.1097], ["Ga", 0.1667, 0.3333, 0.1097], ["Ga", 0.3333, 0.6667, 0.1097], ["Ga", 0.3333, 0.1667, 0.1097], ["Ga", 0.5, 0.5, 0.1097], ["Ga", 0.6667, 0.8333, 0.1097], ["Ga", 0.5, 0.0, 0.1097], ["Ga", 0.6667, 0.3333, 0.1097], ["Ga", 0.8333, 0.6667, 0.1097], ["Ga", 0.8333, 0.1667, 0.1097], ["N", 0.1667, 0.6667, 0.1232], ["N", 0.3333, 1.0, 0.1232], ["N", 0.1667, 0.1667, 0.1232], ["N", 0.3333, 0.5, 0.1232], ["N", 0.5, 0.8333, 0.1232], ["N", 0.5, 0.3333, 0.1232], ["N", 0.6667, 0.6667, 0.1232], ["N", 0.8333, 1.0, 0.1232], ["N", 0.6667, 0.1667, 0.1232], ["N", 0.8333, 0.5, 0.1232], ["N", 0.0, 0.8333, 0.1232], ["N", 1.0, 0.3333, 0.1232], ["Ga", 0.1667, 0.6667, 0.1645], ["Ga", 0.3333, 1.0, 0.1645], ["Ga", 0.1667, 0.1667, 0.1645], ["Ga", 0.3333, 0.5, 0.1645], ["Ga", 0.5, 0.8333, 0.1645], ["Ga", 0.5, 0.3333, 0.1645], ["Ga", 0.6667, 0.6667, 0.1645], ["Ga", 0.8333, 1.0, 0.1645], ["Ga", 0.6667, 0.1667, 0.1645], ["Ga", 0.8333, 0.5, 0.1645], ["Ga", 0.0, 0.8333, 0.1645], ["Ga", 1.0, 0.3333, 0.1645], ["N", 0.0, 0.5, 0.178], ["N", 0.1667, 0.8333, 0.178], ["N", 0.0, 0.0, 0.178], ["N", 0.1667, 0.3333, 0.178], ["N", 0.3333, 0.6667, 0.178], ["N", 0.3333, 0.1667, 0.178], ["N", 0.5, 0.5, 0.178], ["N", 0.6667, 0.8333, 0.178], ["N", 0.5, 0.0, 0.178], ["N", 0.6667, 0.3333, 0.178], ["N", 0.8333, 0.6667, 0.178], ["N", 0.8333, 0.1667, 0.178], ["Ga", 0.0, 0.5, 0.2193], ["Ga", 0.1667, 0.8333, 0.2193], ["Ga", 0.0, 0.0, 0.2193], ["Ga", 0.1667, 0.3333, 0.2193], ["Ga", 0.3333, 0.6667, 0.2193], ["Ga", 0.3333, 0.1667, 0.2193], ["Ga", 0.5, 0.5, 0.2193], ["Ga", 0.6667, 0.8333, 0.2193], ["Ga", 0.5, 0.0, 0.2193], ["Ga", 0.6667, 0.3333, 0.2193], ["Ga", 0.8333, 0.6667, 0.2193], ["Ga", 0.8333, 0.1667, 0.2193], ["N", 0.1667, 0.6667, 0.2328], ["N", 0.3333, 1.0, 0.2328], ["N", 0.1667, 0.1667, 0.2328], ["N", 0.3333, 0.5, 0.2328], ["N", 0.5, 0.8333, 0.2328], ["N", 0.5, 0.3333, 0.2328], ["N", 0.6667, 0.6667, 0.2328], ["N", 0.8333, 1.0, 0.2328], ["N", 0.6667, 0.1667, 0.2328], ["N", 0.8333, 0.5, 0.2328], ["N", 0.0, 0.8333, 0.2328], ["N", 1.0, 0.3333, 0.2328], ["H", 0.3333, 1.0, 0.2544], ["H", 0.1667, 0.1667, 0.2544], ["H", 0.3333, 0.5, 0.2544], ["H", 0.5, 0.8333, 0.2544], ["H", 0.6667, 0.6667, 0.2544], ["H", 0.6667, 0.1667, 0.2544], ["H", 0.8333, 0.5, 0.2544], ["H", 0.0, 0.8333, 0.2544], ["H", 1.0, 0.3333, 0.2544], ["N", 0.9747, 0.4474, 0.9578], ["Y", 0.1154, 0.0552, 0.7521], ["Y", 0.9778, 0.6132, 0.7154], ["O", 0.1823, 0.3432, 0.9599], ["Y", 0.3223, 0.4677, 0.7454], ["O", 0.018, 0.5085, 0.6314], ["Nb", 0.6834, 0.6804, 0.9416], ["N", 0.0237, 0.9945, 0.6336], ["O", 0.6512, 0.8717, 0.6332], ["O", 0.3113, 0.6453, 0.7648], ["N", 0.36, 0.182, 0.9581], ["O", 0.2972, 0.3757, 0.6939], ["O", 0.4892, 0.5875, 0.8458], ["Nb", 0.5144, 0.1821, 0.6506], ["Y", 0.1946, 0.2015, 0.9288], ["O", 0.454, 0.4987, 0.783], ["N", 0.3666, 0.1718, 0.6324], ["N", 0.1055, 0.1617, 0.8499], ["Nb", 0.0088, 0.8703, 0.9332], ["N", 0.467, 0.3313, 0.7371], ["O", 0.6605, 0.3662, 0.7855], ["Y", 0.5814, 0.8868, 0.7467], ["N", 0.1052, 0.8871, 0.8437], ["Nb", 0.9984, 0.9683, 0.8651], ["N", 0.9216, 0.7736, 0.8982], ["N", 0.6846, 0.3401, 0.6335], ["O", 0.1395, 0.2601, 0.7444], ["O", 0.8383, 0.6751, 0.6302], ["O", 0.1201, 0.8042, 0.7387], ["Y", 0.5281, 0.8798, 0.9408], ["O", 0.6795, 0.6558, 0.6774], ["O", 0.3691, 0.3087, 0.9017], ["Nb", 0.85, 0.0332, 0.9282], ["O", 0.9544, 0.2299, 0.6891], ["O", 0.6908, 0.1216, 0.7513], ["O", 0.7432, 0.665, 0.7934], ["O", 0.6492, 0.8879, 0.6959], ["Y", 0.2447, 0.8118, 0.7729], ["O", 0.0924, 0.7847, 0.6814], ["Nb", 0.3375, 0.014, 0.9429], ["O", 0.017, 0.6313, 0.8017], ["N", 0.1406, 0.8044, 0.6306], ["Nb", 0.1851, 0.6781, 0.6528], ["O", 0.2067, 0.092, 0.7061], ["O", 0.0466, 0.0785, 0.796], ["O", 0.1718, 0.3173, 0.635], ["O", 0.9577, 0.2633, 0.7832], ["O", 0.2043, 0.4162, 0.8213], ["O", 0.4564, 0.1343, 0.692], ["Y", 0.5167, 0.1657, 0.7593], ["O", 0.9206, 0.4309, 0.7429], ["Y", 0.8859, 0.3547, 0.6636], ["Y", 0.4059, 0.6481, 0.8066], ["Y", 0.3614, 0.4865, 0.6531], ["N", 0.2939, 0.0449, 0.7777], ["Y", 0.6698, 0.7228, 0.8728], ["O", 0.4364, 0.958, 0.9697], ["O", 0.1707, 0.4195, 0.8955], ["N", 0.786, 0.3956, 0.9055], ["O", 0.7393, 0.5648, 0.8543], ["O", 0.6692, 0.3133, 0.9613], ["O", 0.2814, 0.7573, 0.8234], ["O", 0.4989, 0.0129, 0.6305], ["Nb", 0.6894, 0.5243, 0.6569], ["O", 0.1549, 0.8531, 0.9603], ["O", 0.3806, 0.8401, 0.6754], ["N", 0.7772, 0.116, 0.959], ["Y", 0.9114, 0.2137, 0.7368], ["Nb", 0.9956, 0.8313, 0.6504], ["O", 0.5863, 0.6847, 0.7331], ["Y", 0.2447, 0.0942, 0.8194], ["Nb", 0.8155, 0.3038, 0.9407], ["Y", 0.8788, 0.4096, 0.7871], ["O", 0.1973, 0.9885, 0.9158], ["O", 0.4083, 0.2891, 0.8359], ["Nb", 0.7804, 0.8161, 0.7131], ["O", 0.6296, 0.7941, 0.9671], ["N", 0.8306, 0.898, 0.8465], ["Nb", 0.5794, 0.9312, 0.6628], ["O", 0.6833, 0.1232, 0.6677], ["N", 0.9844, 0.0085, 0.957], ["Y", 0.5864, 0.4702, 0.8185], ["N", 0.3191, 0.6482, 0.6337], ["O", 0.5236, 0.3708, 0.6731], ["N", 0.0114, 0.5868, 0.8679], ["N", 0.8506, 0.95, 0.7428], ["Y", 0.2828, 0.9251, 0.7054], ["O", 0.3443, 0.6821, 0.9577], ["O", 0.9331, 0.9066, 0.6854], ["Y", 0.18, 0.5058, 0.937], ["Y", 0.0775, 0.1505, 0.6724], ["Y", 0.5515, 0.3595, 0.9265], ["Nb", 0.8436, 0.5747, 0.8863], ["Y", 0.965, 0.3616, 0.8768], ["O", 0.8186, 0.4993, 0.6802], ["Y", 0.3106, 0.3766, 0.8633], ["O", 0.1017, 0.5503, 0.6837], ["O", 0.8234, 0.677, 0.7268], ["O", 0.4738, 0.0306, 0.9177], ["Y", 0.8062, 0.8769, 0.7973], ["O", 0.9107, 0.2749, 0.8358], ["O", 0.5391, 0.5171, 0.6286], ["Nb", 0.3883, 0.2676, 0.7029], ["O", 0.5961, 0.8389, 0.7914], ["O", 0.8723, 0.2049, 0.91], ["N", 0.8534, 0.7058, 0.9576], ["N", 0.6529, 0.5737, 0.9081], ["Nb", 0.0444, 0.2435, 0.8169], ["N", 0.6959, 0.8543, 0.9152], ["O", 0.5431, 0.5089, 0.9608], ["Nb", 0.1031, 0.7165, 0.8363], ["N", 0.9974, 0.0383, 0.905], ["O", 0.4132, 0.9322, 0.7418], ["Y", 0.6492, 0.5482, 0.7553]]}, "definitions": "The barrier for holes is the channel's valence edge less the insulator's, and that for electrons is the insulator's conduction edge less the channel's. By our own rule, the glass's valence edge passes over one filled level for every 20 anions, which in oxides usually puts it 0.2 to 0.7 eV under the highest, and with nitrogen can put it further. Its conduction edge passes over up to as many empty levels that are spread over fewer than ten atoms.", "run_times": ["r²SCAN and HSE06 on the channel's crystal (4 atoms): 11 s on 16 vCPUs (Intel Xeon).", "melt, quench and vibrations of the glass with PET-MAD, 6 runs (106 atoms): 1,191 to 1,724 s each on 4 vCPUs (Intel Xeon).", "r²SCAN relaxation of the glass in the DFT code, 6 runs (106 atoms): 295 to 851 s each on 16 vCPUs (AMD EPYC, Intel Xeon).", "levels of the glass in the DFT code, once with HSE06 and twice with dielectric-dependent PBE0, 6 runs (106 atoms): 258 to 482 s each on 16 vCPUs (AMD EPYC, Intel Xeon).", "melt and quench of the insulator on the channel with PET-MAD, 10 runs (282 atoms): 883 to 2,421 s each on 16 vCPUs (AMD EPYC, Intel Xeon).", "r²SCAN relaxation of the stack in the DFT code, 10 runs (372 atoms): 315 to 1,817 s each on 16 vCPUs (AMD EPYC, Intel Xeon)."]}